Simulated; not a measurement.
{"formula": "MnPt8", "space_group": "I4/mmm", "property": "magnetic moments under pressure", "method": {"name": "r²SCAN, from cells of slightly less and more volume with the shape and atoms relaxed, at 0 K", "program": "dft", "known_error": "In our tests of r²SCAN on three strongly magnetic metals, the net moment's fall with pressure was within 12% of the measured one in two of them, but three times too small in YFe₂, and in 29 crystals whose d ln m/d ln V was 1 or more, another meta-GGA found no magnetic order in half, and typically differed by a factor of two in the rest."}, "notes": ["The values leave out spin–orbit coupling.", "The remaining notes are on the crystal's structure and ground state.", "r²SCAN can give a metal moments that are too large, or that the real one lacks, and can choose the wrong order."], "values": {"log_moment_slope_with_log_volume": 0.83, "hydrostatic_bulk_modulus_GPa": 250}, "structure": {"cell": {"a": 8.333, "c": 3.925}, "sites": [["Mn", "2a", 0, 0, 0], ["Pt", "8h", 0.3365, 0.3365, 0], ["Pt", "8i", 0.3299, 0, 0]], "relaxed_in": "r²SCAN", "starting_structure": "a calculated one, made by putting other elements into a structure from the Materials Project or the Crystallography Open Database and relaxing it with the learned potential PET-OMat"}, "ground_state": {"method": "r²SCAN", "program": "dft", "energy_above_hull_meV_per_atom": 0, "magnetic_order": "ferromagnetic"}, "notes_on_the_results": {"notes": ["With 2% less and more volume (steps of 0.02 in ln V), and the shape and atoms relaxed, in the same magnetic order, the pressure changes by +5.26 and −4.73 GPa, which is a bulk modulus of 250 GPa. Each 1% of volume changes a by 0.34% and c by 0.32%.", "The integral of the spin density's size, which is 0.65 μB per atom, changes by −1.65% when squeezed and by +1.69% when stretched, so d ln m/d ln V is 0.83. The net moment changes by −0.096 and +0.098 μB per formula unit."]}, "run_times": {"this_property": ["r²SCAN relaxation in a fixed cell, 5 runs (9 atoms, 648 k-points, spin-polarised): from 14 s (1 step) to 31 s (3 steps) on 16 vCPUs (AMD EPYC), summing to 1.8 min."]}}